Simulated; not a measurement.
{"formula": "Li2PuSe3", "space_group": "C2/m", "property": "Bader charges", "method": {"name": "r²SCAN, with Bader's analysis of the density", "program": "our DFT code", "known_error": "In our tests on over 100 crystals, our DFT code's and VASP's mean charges of an element differed by 0.01 e in the median, and by about 0.3 e at most, in perchlorates, where our DFT code's match a calculation with all the electrons."}, "notes": ["A Bader charge is not an oxidation state: in a salt it's usually smaller, and in an alloy it also counts how the atoms share the space.", "Our own script averages the atoms' charges, and gives any maximum of the density on a bond between two like atoms of a non-metal or metalloid to those atoms.", "The values leave out spin–orbit coupling.", "The remaining notes are on the crystal's structure and ground state.", "A partly filled 5f shell has several states in r²SCAN, and a calculation can end in one that is up to 0.1 eV per atom above the lowest, with another gap and another ranking of the magnetic orders.", "r²SCAN puts the filled 5f levels of plutonium too high and the empty ones too low, so the real gap may be much wider than r²SCAN's.", "r²SCAN can choose the wrong magnetic order, or give one to a crystal that really has none."], "caution": "The crystal's structure or ground state is in some doubt; see the notes after the results.", "structure": {"cell": {"a": 6.971, "b": 12.252, "c": 6.809, "beta": 110.22}, "sites": [["Li", "2a", 0, 0, 0], ["Li", "2d", 0, 0.5, 0.5], ["Li", "4g", 0, 0.3309, 0], ["Pu", "4h", 0, 0.166, 0.5], ["Se", "4i", 0.2424, 0, 0.7531], ["Se", "8j", 0.2488, 0.17, 0.2519]], "relaxed_in": "r²SCAN", "starting_structure": "a calculated one from the Open Quantum Materials Database"}, "values": {"mean_charges_e": {"Li": 0.91, "Pu": 1.83, "Se": -1.21}, "mean_basin_volumes_Å3": {"Li": 4.1, "Pu": 19.6, "Se": 36.2}}, "ground_state": {"method": "r²SCAN", "program": "our DFT code", "energy_above_hull_meV_per_atom": 18, "magnetic_order": "antiferromagnetic", "kind_of_order_is_decided_in_this_method": false}, "notes_on_the_results": {"notes": ["The remaining notes are on the crystal's structure and ground state.", "The ground state's moments on plutonium are the spins alone, without the orbital moments that spin–orbit coupling brings. The real moments on plutonium, and their order, may be quite different, or they may vanish.", "The magnetic order is undecided, since the lowest states are too close to rank with confidence.", "The gap depends on the order: in r²SCAN and on the same k-points, another state, with a net moment of 4.0 μB per formula unit, has a gap that is 0.17 eV narrower.", "The ground state's band edges weren't searched for again with spin–orbit coupling, so its gap with that may be too wide."]}, "run_times": {"this_property": ["Our DFT code, r²SCAN single point with Bader charges (24 atoms, 96 k-points, spin-polarised): 95 s on 16 vCPUs (Intel Xeon)."]}}